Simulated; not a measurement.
{"film": "amorphous In–Ga–Zn oxide (In:Ga:Zn = 5:1:3)", "defect": "one H in an oxygen vacancy", "method": "Plane-wave PAW DFT in VASP 6.6.1, with the potentials In_d, Ga_d_GW, Zn, O and H, at 450 eV, in a periodic amorphous cell of about 72 metal atoms, made self-consistent at the one k-point (¼, ¼, ¼). Each run begins with a rough one in PBEsol, which in a charged cell gives a BRMIX warning, as it starts from neutral atoms. Every run is a single point at a structure that r²SCAN relaxed in our DFT code, in a cell that a learned potential had quenched. A defect's structure is a minimum from a search about one site. It needn't be the lowest there, nor its charge the stable one. The cell has one defect for about 100 O, and a uniform background cancels any charge. Its O are matched to the perfect film's by the least movement, which also names any vacant site, and a distance from the defect is from the nearest of that site and its H. r²SCAN and LAK are meta-GGAs, and HSE06 is a screened hybrid. A quadrupole coupling, as NMR sees it, is C_Q = eQV_zz/h, where V_zz is the largest principal value in size of the electric field gradient at the nucleus, with the atoms at rest and no spin. η is that tensor's asymmetry, from 0 to 1, and near 1 the sign of C_Q means little. Q is 2.85783 for ²H, −25.58 for ¹⁷O, 772 for ¹¹⁵In, 107 for ⁷¹Ga and 122 for ⁶⁷Zn, in mb (Pyykkö, Mol. Phys. 116, 1328, 2018), the last good to 8%. The cores are frozen, so their polarisation is left out. The atoms described are any H, any hydroxyl's O, the nearest metal to any H on metal and, where electrons are trapped, the nearby metal or pair of metals whose spheres gain most s electrons in r²SCAN. Beside an H, those must also match the metals that hold the electrons in our DFT code. If that leaves no O or no metal, the most changed one is added, which is that within 4 Å whose 1s level the defect moves most, up or down. In, Ga and Zn count as bonded to O within 2.65, 2.35 and 2.5 Å, and to H within 2.45, 2.2 and 2.25, and H to O within 1.3. Sites with no such form, which can be most of them, give no value. Two sites that lead to one form count once, and a quantity is over those that have it in all its methods.", "film's_making": "The film is modelled by 6 cubic, periodic and stoichiometric cells of 168 atoms, with no surface and no hydrogen of their own. A learned potential cooled each from a melt, at 10 K/ps from 1,900 to 700 K, at no pressure. 2 more of this film's cells were dropped for beginning to crystallise. r²SCAN relaxed the cells to zero pressure, though a cube keeps a shear stress of about 1 GPa, and aged them: it put a vacancy (neutral, and +2) or a proton at each O, or a hydride beside each metal atom, relaxed, undid that and relaxed again, and kept any form that was over 0.04 eV lower with no O–O or metal–metal bond. A wider search can still find lower ones. A sputtered or ALD film isn't made so, and its structure may differ.", "known_errors": "Against PySCF's r²SCAN with all electrons in 11 small molecules, the gradients at In, Ga and Zn were on average 10 to 12% too small with the usual potentials, and 2 to 4% with semicore ones, which free the next s and p shells. With either they were about 4% too small at O, and 3% too large at H. In four cells of amorphous InGaZnO₄, semicore potentials raised In's by 10%, Ga's by 9% and Zn's by 4%. No value here is corrected for that. In five defects' cells with the usual potentials, a cutoff of 600 eV or four k-points moved an element's in r²SCAN by under 1% on average. No larger cell was tried, and no second code has repeated a film.", "lab_check": "Against seven measured couplings of Zn, Ga and O in crystalline oxides and hydroxides, r²SCAN's median miss was 20%, which misses our bar of 15%, LAK's 20% and HSE06's 18%. r²SCAN's were 20 to 26% too small at three Ga, 43% at the one Zn, and up to 17% too large at three O. With semicore potentials, which we tried afterwards, its median miss was 18%. We found none at In or H, or in a film.", "summary_of": "Quadrupole couplings", "density_g/cm³": 6.31, "cells": 6, "the size of ²H's C_Q at an H on metal at charge +1, in MHz": {"values": 18, "how_many_of_those_are_of_a_form_that": {"relaxes to another structure in HSE06": 2, "leaves a lasting rearrangement of the film": 2}, "mean": {"r²SCAN": 0.054, "LAK": 0.056, "HSE06": 0.056}, "standard_deviation": {"r²SCAN": 0.01, "LAK": 0.01, "HSE06": 0.01}, "least": {"r²SCAN": 0.032, "LAK": 0.034, "HSE06": 0.034}, "most": {"r²SCAN": 0.07, "LAK": 0.072, "HSE06": 0.072}, "mean_by_the_atom's_neighbours,_or_for_a_hydroxyl's_H_by_its_O's": {"GaZn (3 values)": {"r²SCAN": 0.062, "LAK": 0.064, "HSE06": 0.065}, "In2 (5 values)": {"r²SCAN": 0.058, "LAK": 0.061, "HSE06": 0.06}, "InZn (3 values)": {"r²SCAN": 0.056, "LAK": 0.058, "HSE06": 0.058}}}, "the size of ²H's C_Q at an H on metal at charge −1 (with two electrons trapped on metals), in MHz": {"values": 18, "how_many_of_those_are_of_a_form_that": {"is shallow in r²SCAN, and may ionise in a larger cell": 15, "lies over another that a wider search found at its site": 13, "is of a sort that in HSE06 is almost never as stable as charge +1, except in Ga-rich films with no In": 18}, "mean": {"r²SCAN": 0.056, "LAK": 0.058, "HSE06": 0.058}, "standard_deviation": {"r²SCAN": 0.016, "LAK": 0.016, "HSE06": 0.016}, "least": {"r²SCAN": 0.035, "LAK": 0.036, "HSE06": 0.036}, "most": {"r²SCAN": 0.086, "LAK": 0.088, "HSE06": 0.089}, "mean_by_the_atom's_neighbours,_or_for_a_hydroxyl's_H_by_its_O's": {"InZn (7 values)": {"r²SCAN": 0.046, "LAK": 0.048, "HSE06": 0.048}, "Zn2 (4 values)": {"r²SCAN": 0.067, "LAK": 0.069, "HSE06": 0.07}}}, "the size of ¹¹⁵In's C_Q at a metal with a share of the trapped electrons at charge −1 (with two electrons trapped on metals), in MHz": {"values": 30, "how_many_of_those_are_of_a_form_that": {"is shallow in r²SCAN, and may ionise in a larger cell": 25, "lies over another that a wider search found at its site": 23, "is of a sort that in HSE06 is almost never as stable as charge +1, except in Ga-rich films with no In": 30}, "mean": {"r²SCAN": 249, "LAK": 257, "HSE06": 265}, "standard_deviation": {"r²SCAN": 86, "LAK": 88, "HSE06": 92}, "least": {"r²SCAN": 86, "LAK": 82, "HSE06": 88}, "most": {"r²SCAN": 415, "LAK": 431, "HSE06": 443}, "mean_by_the_atom's_neighbours,_or_for_a_hydroxyl's_H_by_its_O's": {"4 O (20 values)": {"r²SCAN": 238, "LAK": 245, "HSE06": 253}, "5 O (6 values)": {"r²SCAN": 191, "LAK": 203, "HSE06": 205}}}, "the size of ¹¹⁵In's C_Q at the nearest metal to an H on metal at charge +1, in MHz": {"values": 7, "how_many_of_those_are_of_a_form_that": {"relaxes to another structure in HSE06": 2, "leaves a lasting rearrangement of the film": 1}, "mean": {"r²SCAN": 216, "LAK": 214, "HSE06": 226}, "standard_deviation": {"r²SCAN": 71, "LAK": 71, "HSE06": 74}, "least": {"r²SCAN": 87, "LAK": 85, "HSE06": 89}, "mean_by_the_atom's_neighbours,_or_for_a_hydroxyl's_H_by_its_O's": {"4 O and 1 H (3 values)": {"r²SCAN": 236, "LAK": 234, "HSE06": 249}, "5 O and 1 H (4 values)": {"r²SCAN": 201, "LAK": 199, "HSE06": 209}}}, "the size of ¹¹⁵In's C_Q at the nearest metal to an H on metal at charge −1 (with two electrons trapped on metals), in MHz": {"values": 5, "how_many_of_those_are_of_a_form_that": {"is shallow in r²SCAN, and may ionise in a larger cell": 4, "is of a sort that in HSE06 is almost never as stable as charge +1, except in Ga-rich films with no In": 5, "lies over another that a wider search found at its site": 2}, "mean": {"r²SCAN": 257, "LAK": 256, "HSE06": 271}, "standard_deviation": {"r²SCAN": 71, "LAK": 70, "HSE06": 74}, "least": {"r²SCAN": 141, "LAK": 142, "HSE06": 150}, "most": {"r²SCAN": 336, "LAK": 335, "HSE06": 354}}, "the size of ¹⁷O's C_Q at the most changed O within 4 Å at charge +1, in MHz": {"values": 18, "how_many_of_those_are_of_a_form_that": {"relaxes to another structure in HSE06": 2, "leaves a lasting rearrangement of the film": 2}, "mean": {"r²SCAN": 3.34, "LAK": 3.14, "HSE06": 3.47}, "standard_deviation": {"r²SCAN": 1.33, "LAK": 1.21, "HSE06": 1.39}, "most": {"r²SCAN": 5.65, "LAK": 5.31, "HSE06": 5.85}, "mean_by_the_atom's_neighbours,_or_for_a_hydroxyl's_H_by_its_O's": {"In2GaZn (3 values)": {"r²SCAN": 2.51, "LAK": 2.41, "HSE06": 2.57}, "In3Zn (4 values)": {"r²SCAN": 2.13, "LAK": 2.04, "HSE06": 2.23}}}, "the size of ¹⁷O's C_Q at the most changed O within 4 Å at charge −1 (with two electrons trapped on metals), in MHz": {"values": 18, "how_many_of_those_are_of_a_form_that": {"is shallow in r²SCAN, and may ionise in a larger cell": 15, "lies over another that a wider search found at its site": 13, "is of a sort that in HSE06 is almost never as stable as charge +1, except in Ga-rich films with no In": 18}, "mean": {"r²SCAN": 3.6, "LAK": 3.35, "HSE06": 3.75}, "standard_deviation": {"LAK": 1.18, "HSE06": 1.26}, "least": {"r²SCAN": 1.87, "LAK": 1.63, "HSE06": 1.99}, "most": {"r²SCAN": 6.35, "LAK": 6.01, "HSE06": 6.52}, "mean_by_the_atom's_neighbours,_or_for_a_hydroxyl's_H_by_its_O's": {"In2Zn2 (4 values)": {"r²SCAN": 3.01, "LAK": 2.81, "HSE06": 3.16}, "InGaZn (3 values)": {"r²SCAN": 5.0, "LAK": 4.65, "HSE06": 5.2}}}, "the size of ⁶⁷Zn's C_Q at the nearest metal to an H on metal at charge +1, in MHz": {"values": 6, "how_many_of_those_are_of_a_form_that": {"leaves a lasting rearrangement of the film": 1}, "mean": {"r²SCAN": 20.4, "LAK": 20.8, "HSE06": 21.0}, "standard_deviation": {"r²SCAN": 9.7, "LAK": 9.9, "HSE06": 9.7}, "least": {"r²SCAN": 12.1, "LAK": 12.5, "HSE06": 12.5}, "most": {"r²SCAN": 38.4, "LAK": 39.2, "HSE06": 39.0}}, "the size of ⁶⁷Zn's C_Q at the nearest metal to an H on metal at charge −1 (with two electrons trapped on metals), in MHz": {"values": 10, "how_many_of_those_are_of_a_form_that": {"is shallow in r²SCAN, and may ionise in a larger cell": 8, "lies over another that a wider search found at its site": 8, "is of a sort that in HSE06 is almost never as stable as charge +1, except in Ga-rich films with no In": 10}, "mean": {"r²SCAN": 14.9, "LAK": 15.1, "HSE06": 15.2}, "standard_deviation": {"r²SCAN": 4.3, "LAK": 4.2, "HSE06": 4.4}, "least": {"r²SCAN": 9.1, "LAK": 9.4, "HSE06": 9.3}, "most": {"r²SCAN": 20.8, "LAK": 21.1, "HSE06": 21.2}, "mean_by_the_atom's_neighbours,_or_for_a_hydroxyl's_H_by_its_O's": {"3 O and 1 H (7 values)": {"r²SCAN": 15.8, "LAK": 16.0, "HSE06": 16.2}, "4 O and 1 H (3 values)": {"r²SCAN": 12.6, "LAK": 12.9, "HSE06": 12.9}}}, "the size of ⁷¹Ga's C_Q at a metal with a share of the trapped electrons at charge −1 (with two electrons trapped on metals), in MHz": {"values": 4, "how_many_of_those_are_of_a_form_that": {"is shallow in r²SCAN, and may ionise in a larger cell": 3, "lies over another that a wider search found at its site": 2, "is of a sort that in HSE06 is almost never as stable as charge +1, except in Ga-rich films with no In": 4}, "mean": {"r²SCAN": 16.2, "LAK": 16.4, "HSE06": 16.8}, "standard_deviation": {"r²SCAN": 2.6, "LAK": 2.2, "HSE06": 2.6}, "least": {"r²SCAN": 14.5, "LAK": 14.1, "HSE06": 15.1}, "most": {"r²SCAN": 20.0, "LAK": 19.2, "HSE06": 20.6}}, "the size of ⁷¹Ga's C_Q at the nearest metal to an H on metal at charge +1, in MHz": {"values": 5, "mean": {"r²SCAN": 16.5, "LAK": 16.5, "HSE06": 17.3}, "standard_deviation": {"r²SCAN": 6.2, "LAK": 6.1, "HSE06": 6.5}, "least": {"r²SCAN": 6.6, "LAK": 6.7, "HSE06": 6.9}, "most": {"r²SCAN": 21.9, "LAK": 22.1, "HSE06": 23.0}}}